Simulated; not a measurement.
{"formula": "BaSr2MgSe4", "space_group": "Cmcm", "property": "electric field gradients and quadrupole couplings", "method": {"name": "r²SCAN+rVV10", "program": "dft", "known_error": "In our tests on 74 crystals, 83 quadrupole couplings of various elements lay typically 10% from the measured ones, and within 25% four times in five, though small ones can be far off."}, "notes": ["The gradients are for atoms at rest. Vzz is the tensor's principal value of largest size. A coupling is the size of eQVzz/h, for the isotope's tabulated quadrupole moment Q (Stone, IAEA, INDC(NDS)-0833, 2021). A site's number counts its element's sites in the structure's order.", "The remaining notes are on the crystal's structure and ground state.", "The gap in r²SCAN+rVV10 is typically 20 to 30% too narrow, by our tests."], "caution": "Some of these results are doubtful; see the notes after them.", "structure": {"cell": {"a": 4.376, "b": 14.689, "c": 15.146}, "sites": [["Ba", "4c", 0, 0.1161, 0.25], ["Sr", "8f", 0, 0.3689, 0.0504], ["Mg", "4c", 0, 0.8451, 0.25], ["Se", "4a", 0, 0, 0], ["Se", "4c", 0, 0.4422, 0.25], ["Se", "8f", 0, 0.267, 0.624]], "relaxed_in": "r²SCAN+rVV10", "starting_structure": "a calculated one from the Alexandria database"}, "values": {"sites": {"Ba": {"Vzz_1e21_V_per_m2": -3.48, "asymmetry": 0.57, "isotope": "137Ba", "quadrupole_coupling_size_MHz": 19.9, "highest_NQR_line_MHz": 10.4}, "Sr": {"Vzz_1e21_V_per_m2": 2.51, "asymmetry": 0.13, "isotope": "87Sr", "quadrupole_coupling_size_MHz": 18.5, "highest_NQR_line_MHz": 3.08}, "Mg": {"Vzz_1e21_V_per_m2": 0.27, "asymmetry": 0.88, "Vzz_axis": "along a", "isotope": "25Mg", "quadrupole_coupling_size_MHz": 1.28, "highest_NQR_line_MHz": 0.345}, "Se1": {"Vzz_1e21_V_per_m2": 7.27, "asymmetry": 0.16}, "Se2": {"Vzz_1e21_V_per_m2": 8.52, "asymmetry": 0.76}, "Se3": {"Vzz_1e21_V_per_m2": 3.92, "asymmetry": 0.18}}}, "ground_state": {"method": "r²SCAN+rVV10", "program": "dft", "energy_above_hull_meV_per_atom": 49, "magnetic_order": "none"}, "notes_on_the_results": {"notes": ["Where the asymmetry is near 1, Vzz's sign and axis say little."]}, "run_times": {"this_property": ["r²SCAN+rVV10 single point with electric field gradients (16 atoms, 80 k-points): 15 s on 16 vCPUs (AMD EPYC)."]}}